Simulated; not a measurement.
{"formula": "BaCuSn2", "space_group": "Cmmm", "property": "electric field gradients and quadrupole couplings", "method": {"name": "r²SCAN", "program": "dft", "known_error": "In our tests on 74 crystals, 83 quadrupole couplings of various elements lay typically 10% from the measured ones, and within 25% four times in five, though small ones can be far off."}, "notes": ["The gradients are for atoms at rest. Vzz is the tensor's principal value of largest size. A coupling is the size of eQVzz/h, for the isotope's tabulated quadrupole moment Q (Stone, IAEA, INDC(NDS)-0833, 2021). A site's number counts its element's sites in the structure's order.", "Spin–orbit coupling is left out, which can move the gradients at and beside Sn. In our tests it moved some heavy elements' by next to nothing, and Bi's in Bi₂Se₃ by over half."], "caution": "Some of these results are doubtful; see the notes after them.", "structure": {"cell": {"a": 4.609, "b": 19.567, "c": 4.917}, "sites": [["Ba", "4i", 0, 0.3561, 0], ["Cu", "4j", 0, 0.0723, 0.5], ["Sn", "2a", 0, 0, 0], ["Sn", "2c", 0.5, 0, 0.5], ["Sn", "4j", 0, 0.2069, 0.5]], "relaxed_in": "r²SCAN", "starting_structure": "a calculated one from the Alexandria database"}, "values": {"sites": {"Ba": {"Vzz_1e21_V_per_m2": -2.67, "asymmetry": 0.67, "isotope": "137Ba", "quadrupole_coupling_size_MHz": 15.3, "highest_NQR_line_MHz": 8.18}, "Cu": {"Vzz_1e21_V_per_m2": -1.6, "asymmetry": 0.32, "Vzz_axis": "along b (along its bonds to Cu and Sn)", "isotope": "63Cu", "quadrupole_coupling_size_MHz": 8.53, "highest_NQR_line_MHz": 4.34}, "Sn1": {"Vzz_1e21_V_per_m2": -23.0, "asymmetry": 0.06}, "Sn2": {"Vzz_1e21_V_per_m2": 20.7, "asymmetry": 0.89}, "Sn3": {"Vzz_1e21_V_per_m2": -9.13, "asymmetry": 0.99}}}, "ground_state": {"method": "r²SCAN", "program": "dft", "energy_above_hull_meV_per_atom": 70, "magnetic_order": "none"}, "notes_on_the_results": {"notes": ["By Löwdin's projections, Cu's d orbitals hold 9.76 electrons, and dxy + dx²−y² − (dxz + dyz)/2 − dz² is −0.01, with z along the axis of Vzz. These counts move charge from anions to cations, so they compare only between sites with like neighbours, and to about 0.03 electron. A positive imbalance makes Vzz more positive, but uneven p orbitals, which aren't counted, often outweigh it.", "At Ba, Sn1, Sn2 and Sn3, a coarser mesh of k-points may change the gradient by up to a quarter, or by 0.04 × 10²¹ V/m² where it is small.", "Where the asymmetry is near 1, Vzz's sign and axis say little.", "The remaining notes are on the crystal's structure and ground state.", "Another structure of this formula, one from the Materials Project in space group Cmcm, lies 44 meV per atom below the crystal."]}, "run_times": {"this_property": ["r²SCAN single point with electric field gradients, 2 runs (8 atoms): 25 s (1,080 k-points) and 38 s (1,944 k-points) on 16 vCPUs (Intel Xeon).", "r²SCAN single point (8 atoms, 450 k-points): 29 s on 4 vCPUs (AMD EPYC).", "Together these used 19 vCPU-minutes."]}}